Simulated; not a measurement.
{"formula": "Ru", "space_group": "P6_3/mmc", "property": "sound speeds, the Debye temperature, and rough estimates of the thermal conductivity", "method": {"name": "Christoffel's equation for sound, starting from the crystal as relaxed in r²SCAN", "program": "VASP 6.6.1", "run_in": "r²SCAN", "by_quantity": ["Debye temperature, longitudinal speed of sound, transverse speed of sound: r²SCAN, from the elastic constants"], "in_general": "The elastic constants, from strained cells in the ground state's own method, give the speeds and the Debye temperature. Cahill's model gives the conductivity of a glass, and Slack's formula a rough one for the crystal, with no scattering calculated and the anharmonicity guessed from Poisson's ratio. In our test on 51 measured crystals, with r²SCAN's elastic constants, Slack's was typically off by a factor of 2.6, either way. The ground state's own program gives the stresses. Our own scripts fit the elastic constants to them, and apply the published formulas."}, "values": {"longitudinal_sound_speed_of_a_polycrystal_in_km/s": 7.05, "shear_sound_speed_of_a_polycrystal_in_km/s": 4.1, "Debye_mean_of_the_sound_speeds_in_km/s": 4.54, "highest_sound_speed_in_any_direction_in_km/s": 7.46, "lowest_sound_speed_in_any_direction_in_km/s": 3.99, "acoustic_impedance_of_a_polycrystal_in_MRayl": 87.7, "Debye_temperature_from_the_elastic_constants_in_K": 568, "least_lattice_thermal_conductivity_at_300_K_by_Cahill's_model_in_W/(m_K)": 1.22, "lattice_thermal_conductivity_at_300_K_by_Slack's_formula_in_W/(m_K)": null}, "structure": {"cell": {"a": 2.704, "c": 4.26}, "sites": [["Ru", "2c", "1/3", "2/3", 0.25]], "relaxed_in": "r²SCAN", "starting_structure": "a measured one from the Crystallography Open Database"}, "notes_on_the_results": {"notes": ["Sound, from the elastic constants by VASP's r²SCAN: in a polycrystal 7.05 km/s lengthwise and 4.10 in shear, from a bulk modulus of 341 GPa, a shear modulus of 209 GPa and a density of 12.44 g/cm³. Its acoustic impedance is 87.7 MRayl.", "The three waves' speeds in km/s are 7.00, 4.06 and 3.99 along a; 7.46, 3.99 and 3.99 along c. Over all directions they range from 3.99 to 7.46.", "Debye temperature: 568 K, from a mean speed of 4.54 km/s, which is over the single crystal's directions and weights the slowest waves most.", "Cahill's model gives 1.22 W/(m K) at 300 K for the conductivity that its lattice would have as a glass, which is roughly the least that it could have.", "In r²SCAN it is a metal, whose electrons carry and scatter heat, so Slack's estimate is left out."]}, "run_times": {"this_calculation": ["The learned potential PET-OMat, finite-difference Hessian to precondition DFT's relaxation, 4 runs (2 atoms): 1 to 11 s each on 4 vCPUs (AMD EPYC), summing to 24 s.", "VASP, r²SCAN relaxation in a fixed cell for the elastic constants, 2 runs (2 atoms, 17,100 k-points, 1 step): 64 s each on 16 vCPUs (Intel Xeon).", "VASP, r²SCAN relaxation in a fixed cell for the elastic constants, 2 runs (2 atoms, 17,100 k-points, 2 steps): 9.3 to 9.5 min each on 32 vCPUs.", "Together these used 11 vCPU-hours."]}}